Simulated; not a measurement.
{"formula": "NiRhAl2", "space_group": "P4/mmm", "property": "relaxed structure and formation energy", "method": {"name": "r²SCAN", "program": "dft", "known_error": "On alloys and other crystals with few anions or none in our tests, it missed measured formation enthalpies by 0.05 eV per atom and volumes by 1.5% on average. Its competing phases and elements may have used any of our builds. Put on one zero, their energies agreed within 0.13 meV per atom in nine of ten, but about one magnetic run in fifty ended in another state."}, "notes": ["A learned potential took the relaxation's first steps, and DFT finished it. No distortion of lower symmetry was looked for, except any that an order of spins or orbitals brings, so the crystal may be unstable against one.", "The hull is built from a list of measured and predicted phases of these elements, in the same method. Most of those were relaxed by a learned potential and then loosely by DFT, which in a few left the potential's cell as it was.", "In our tests the cohesive energies of 22 transition metals missed by 0.4 eV per atom on average, and a compound carries its elements' errors in proportion.", "The states at the Fermi level are averaged over about 0.1 eV.", "The formation energy is relative to ferromagnetic fcc Ni, fcc Rh and fcc Al."], "structure": {"cell": {"a": 4.171, "c": 2.899}, "sites": [["Ni", "1a", 0, 0, 0], ["Rh", "1c", 0.5, 0.5, 0], ["Al", "2e", 0, 0.5, 0.5]], "relaxed_in": "r²SCAN", "before_relaxation": {"source": "a calculated one from the Alexandria database", "space_group": "P4/mmm", "cell": {"a": 4.227, "c": 2.906}, "sites": [["Ni", "1a", 0, 0, 0], ["Rh", "1c", 0.5, 0.5, 0], ["Al", "2e", 0, 0.5, 0.5]]}}, "values": {"formation_energy_eV_per_atom": -0.873, "energy_above_hull_meV_per_atom": 48, "cohesive_energy_eV_per_atom": 5.19, "band_gap_eV": 0.0, "states_at_fermi_level_per_eV_per_atom": 0.51, "unenhanced_sommerfeld_coefficient_mJ_per_K2_per_mol_of_atoms": 1.2, "density_g_per_cm3": 7.1, "volume_Å3_per_atom": 12.61, "magnetic_order": "none", "dimensions_of_bonding": 3, "is_polar": false, "nearest_neighbours_Å": {"Ni–Al": 2.54, "Rh–Al": 2.54}, "neighbours": {"Ni": "8 Al at 2.54 Å, 2 Ni at 2.90 Å and 4 Rh at 2.95 Å", "Rh": "8 Al at 2.54 Å, 2 Rh at 2.90 Å and 4 Ni at 2.95 Å", "Al": "4 Ni at 2.54 Å, 4 Rh at 2.54 Å and 6 Al (2 at 2.90 and 4 at 2.95 Å)"}, "lowest_mixture_of_other_formulas": [{"formula": "NiAl", "space_group": "Pm-3m", "share_of_atoms": 0.5, "formation_energy_eV_per_atom": -0.676, "structure_is_from": "the Materials Project"}, {"formula": "RhAl", "space_group": "Pm-3m", "share_of_atoms": 0.5, "formation_energy_eV_per_atom": -1.167, "structure_is_from": "the Materials Project"}], "energy_above_that_mixture_meV_per_atom": 48}, "notes_on_the_results": {"notes": ["Another structure of this formula, one built by analogy with a form of CoNiAl₂, in space group P4/mmm too but with its atoms arranged differently, lies 24 meV per atom below the crystal. That structure has a formation energy of −0.897 eV per atom and 12.5 Å³ per atom, and is listed with 4 atoms in its primitive cell. On its own mesh of k-points, that structure's gap is zero in r²SCAN.", "No lower state came from starting with parallel or opposed spins."]}, "run_times": {"relaxation_and_ground_state": ["The learned potential PET-OMat, first guess at the structure, which DFT may not use (4 atoms): 11 s on 4 vCPUs (AMD EPYC).", "r²SCAN single point, 9 runs: from 6 s (4 atoms, 160 k-points, spin-polarised) to 13 s (8 atoms, 288 k-points, spin-polarised, light settings) on 4 vCPUs, summing to 80 s.", "r²SCAN relaxation (4 atoms, 784 k-points, 5 steps): 10 s on 4 vCPUs (Intel Xeon).", "r²SCAN relaxation (4 atoms, 3,872 k-points, 6 steps): 12 s on 16 vCPUs (Intel Xeon).", "r²SCAN single point with band energies (4 atoms, 882 k-points, bands at 375 k-points): 10 s on 4 vCPUs (Intel Xeon).", "Together these used 11 vCPU-minutes."]}}